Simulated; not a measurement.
{"formula": "Ba3In3Al2", "space_group": "Cmcm", "property": "orbital make-up of the electronic states", "method": {"name": "r²SCAN, with Löwdin's projections of the states", "program": "our DFT code", "known_error": "In our tests on 61 crystals, our DFT code and VASP agreed within 0.05 eV on a centre and 1 point on a share nine times in ten, but another choice of orbitals often changes a share by 10 to 60% of itself, and typically moves a centre by 0.1 eV, or by 0.3 for an early metal's d and 0.7 for a metal's p."}, "notes": ["Our DFT code projects the states on free atoms' orbitals, made orthogonal by Löwdin's method, and our own script averages over energy, so counts and shares are approximate.", "A shell's centre is the mean energy of the middle 80% of its filled states, over all its element's atoms, and its marks are the means around their 10% and 90% points. Its count includes its share of the bonds, so a formally empty shell has one too.", "Energies are from the Fermi level, and states are counted down to −17 eV. A shell may have gaps between its marks, so its centre is a mean and needn't be a level. Weight in a distant band can pull a mark far out, and the centre too.", "Densities of states are of both spins, and are converged to about 5%, except beside narrow peaks and in dips. Those at the Fermi level are averaged over about 0.1 eV, so beside a steep edge they take in its tail.", "The rest of the states lies in shells that aren't named, such as most elements' outer s, or in no orbital, as between the atoms. Most metals' empty p shells aren't projected on, so their neighbours' counts and shares take in part of that weight.", "The empty d shell of Ba is projected on for the shares, and not for the counts.", "The d shell of Ba is wide enough to take in part of the neighbours' states, so its weight at the Fermi level can be too high.", "These states are calculated without spin–orbit coupling, which would split Ba 5p and In 5p."], "structure": {"cell": {"a": 5.036, "b": 12.347, "c": 16.937}, "sites": [["Ba", "4c", 0, 0.1208, 0.25], ["Ba", "8f", 0, 0.4135, 0.1067], ["In", "4c", 0, 0.8215, 0.25], ["In", "8f", 0, 0.1284, 0.0331], ["Al", "8f", 0, 0.2889, 0.5979]], "relaxed_in": "r²SCAN", "starting_structure": "a calculated one from the Alexandria database"}, "values": {"filled_shells": {"Ba 5p": {"electrons_per_atom": 5.9, "centre_eV": -13.89, "lower_mark_eV": -14.2, "upper_mark_eV": -13.6}, "In 5s": {"electrons_per_atom": 1.3, "centre_eV": -5.23, "lower_mark_eV": -7.0, "upper_mark_eV": -2.3}, "In 5p": {"electrons_per_atom": 2.6, "centre_eV": -1.65, "lower_mark_eV": -6.2, "upper_mark_eV": -0.3}, "Al 3p": {"electrons_per_atom": 2.5, "centre_eV": -2.08, "lower_mark_eV": -6.7, "upper_mark_eV": -0.4}}, "states_at_the_fermi_level_per_eV_per_atom": 0.41, "mean_states_per_eV_per_atom_in_ranges_from_the_fermi_level": {"−1.5 to 0 eV": 0.73, "−0.3 to 0 eV": 0.63, "0 to 0.3 eV": 0.27, "0 to 1.5 eV": 0.58}, "shares_at_the_fermi_level_percent": {"In 5p": 40, "Ba 5d": 37, "Al 3p": 14, "In 5s": 3, "the rest": 6}, "states_at_the_fermi_level_per_eV_per_atom_of_its_element": {"Ba 5d": 0.41, "In 5s": 0.031, "In 5p": 0.44, "Al 3p": 0.23}}, "ground_state": {"method": "r²SCAN", "program": "our DFT code", "energy_above_hull_meV_per_atom": 18, "magnetic_order": "none"}, "notes_on_the_results": {"notes": ["Within 1.5 eV of the Fermi level the density of states, per eV and atom and averaged over about 0.1 eV, is highest (0.97) at +1.30 eV. Within 1.5 eV of the Fermi level it is lowest (0.22) at +0.50 eV."]}, "run_times": {"this_property": ["Our DFT code, r²SCAN single point with density of states, 2 runs (16 atoms, 192 k-points, 784-point k-mesh for the density of states): 69 to 81 s each on 16 vCPUs (AMD EPYC).", "Of these, the runs added for the analysis of the shells (methods run: r²SCAN) used 18 vCPU-minutes.", "Of these, the runs added for the analysis of the Fermi level (methods run: r²SCAN) used 22 vCPU-minutes.", "A calculation may also rest on runs that weren't added for it."]}}